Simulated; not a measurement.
{"formula": "SrIrSb", "space_group": "C2/m", "property": "Mössbauer parameters", "of": {"nucleus": "121Sb"}, "method": {"name": "r²SCAN+rVV10", "program": "dft", "known_error": "In our tests its isomer shifts missed 16 measured ones by 0.5 mm/s on average, and its quadrupole couplings missed 83 measured ones of various elements, three of them Sb's, by 10% in the median."}, "notes": ["The parameters are for atoms at rest. Velocities are for the γ ray of 37.13 keV. The coupling is eQVzz, for the ground level's tabulated quadrupole moment Q of −543 mb (Stone, IAEA, INDC(NDS)-0833, 2021).", "The isomer shift is against InSb, from the density at the nucleus by a straight line that is fitted to the measured shifts of 16 sites. In our tests that line put InSb itself at +0.47 mm/s, and not at zero. How well it ranks similar crystals hasn't been tested.", "Spin–orbit coupling is left out, which can move the gradients at and beside Ir and Sb. In our tests it moved some heavy elements' by next to nothing, and Bi's in Bi₂Se₃ by over half."], "values": {"sites": {"Sb": {"isomer_shift_mm_per_s": 1.09, "quadrupole_coupling_mm_per_s": -9.55, "Vzz_1e21_V_per_m2": 21.8, "asymmetry": 0.26, "Vzz_axis": "at 80° to its shortest bond (to Ir)"}}}, "structure": {"cell": {"a": 11.98, "b": 4.543, "c": 5.948, "beta": 105.14}, "sites": [["Sr", "4i", 0.1215, 0, 0.3067], ["Ir", "4i", 0.2055, 0, 0.8609], ["Sb", "4i", 0.3969, 0, 0.2176]], "relaxed_in": "r²SCAN+rVV10", "starting_structure": "a calculated one from the Alexandria database"}, "ground_state": {"method": "r²SCAN+rVV10", "program": "dft", "energy_above_hull_meV_per_atom": 107, "magnetic_order": "none"}, "notes_on_the_results": {"notes": ["By Löwdin's projections, Sb's valence shell holds 1.52 s and 3.51 p electrons, of which the p orbital along the axis of Vzz holds 1.07 electrons, and the two across it 1.22 each on average. These counts move charge from anions to cations, so they compare only between sites with like neighbours, and to about 0.03 electron. In our tests an imbalance of under 0.2 electron followed the gradient poorly. In a few test crystals an s electron was worth about −19 mm/s of shift, and a p electron +1."]}, "run_times": {"this_property": ["r²SCAN+rVV10 single point with electric field gradients, 2 runs (6 atoms): 14 s (1,350 k-points) and 27 s (2,592 k-points) on 16 vCPUs (AMD EPYC).", "r²SCAN+rVV10 single point (6 atoms, 675 k-points): 14 s on 16 vCPUs (AMD EPYC).", "Together these used 15 vCPU-minutes."]}}